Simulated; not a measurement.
{"formula": "CeCuGe", "space_group": "P6_3/mmc", "property": "magnetic moments under pressure", "method": {"name": "r²SCAN, from cells of slightly less and more volume with the shape and atoms relaxed, at 0 K", "program": "dft", "known_error": "In our tests of r²SCAN on three strongly magnetic metals, the net moment's fall with pressure was within 12% of the measured one in two of them, but three times too small in YFe₂, and in 29 crystals whose d ln m/d ln V was 1 or more, another meta-GGA found no magnetic order in half, and typically differed by a factor of two in the rest."}, "notes": ["The remaining notes are on the crystal's structure and ground state.", "r²SCAN leaves the 4f electron of trivalent Ce at the Fermi level, which can make an insulator a metal. A partly filled 4f shell has several states in r²SCAN, and a calculation can end in one that is up to 0.1 eV per atom above the lowest.", "r²SCAN can give a metal moments that are too large, or that the real one lacks, and can choose the wrong order."], "caution": "Some of these results are doubtful; see the notes after them.", "values": {"log_moment_slope_with_log_volume": 0.29, "hydrostatic_bulk_modulus_GPa": 77.7}, "structure": {"cell": {"a": 4.264, "c": 8.068}, "sites": [["Ce", "2a", 0, 0, 0], ["Cu", "2c", "1/3", "2/3", 0.25], ["Ge", "2d", "1/3", "2/3", 0.75]], "relaxed_in": "r²SCAN", "starting_structure": "a measured one from the Crystallography Open Database"}, "ground_state": {"method": "r²SCAN", "program": "dft", "energy_above_hull_meV_per_atom": 0, "magnetic_order": "ferromagnetic", "kind_of_order_is_decided_in_this_method": false}, "notes_on_the_results": {"notes": ["With 2% less and more volume (steps of 0.02 in ln V), and the shape and atoms relaxed, in the same magnetic order, the pressure changes by +1.61 and −1.50 GPa, which is a bulk modulus of 77.7 GPa. Each 1% of volume changes a by 0.27% and c by 0.46%.", "The integral of the spin density's size, which is 0.38 μB per atom, changes by −0.62% when squeezed and by +0.54% when stretched, so d ln m/d ln V is 0.29. The net moment changes by −0.006 and +0.005 μB per formula unit.", "Its elastic constants didn't settle whether the structure is mechanically stable, and these results are for it with its symmetry kept.", "The remaining notes are on the crystal's structure and ground state.", "Learned potentials relaxed some other structures of this formula and put them higher, and DFT didn't calculate them, so one may still be lower.", "The magnetic order is undecided, since the lowest states are too close to rank with confidence."]}, "run_times": {"this_property": ["r²SCAN relaxation in a fixed cell, 7 runs (6 atoms, 864 k-points, spin-polarised, 1 step): 48 s to 1.9 min each on 16 vCPUs (AMD EPYC), summing to 8.4 min."]}}